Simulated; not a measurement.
{"formula": "Rb3Er(PO4)2", "space_group": "P-3m1", "property": "band gap", "method": {"name": "HSE06, without phonons or spin–orbit coupling", "program": "our DFT code"}, "notes": ["HSE06's band edges were sought on its k-mesh, at points where the ground state's bands lie at or near their edges, and where its own levels pointed to a narrower gap. So a place that symmetry doesn't fix is usually taken from those bands, and is only rough.", "Real 4f levels can lie within the gap, and absorb light below it.", "Coordinates of k are in the reciprocal axes of the conventional cell.", "The remaining notes are on the crystal's structure and ground state.", "Er is calculated as trivalent, with its 4f electrons held in the core, so their moment and levels are left out. Its PAW file is pslibrary's, regenerated with an added f projector that was set by agreement with VASP."], "values": {"band_gap_eV": 6.55, "gap_type": "indirect", "valence_top_at": "A", "conduction_bottom_at": "Γ", "least_direct_gap_eV": 6.72, "least_direct_gap_at": "near k = (0, 0, 0.05)"}, "structure": {"cell": {"a": 5.669, "c": 8.073}, "sites": [["Rb", "1a", 0, 0, 0], ["Rb", "2d", "1/3", "2/3", 0.2485], ["Er", "1b", 0, 0, 0.5], ["P", "2d", "1/3", "2/3", 0.7241], ["O", "2d", "1/3", "2/3", 0.9116], ["O", "6i", 0.1848, 0.8152, 0.6577]], "relaxed_in": "r²SCAN", "starting_structure": "a calculated one from the Open Quantum Materials Database"}, "ground_state": {"method": "r²SCAN", "program": "our DFT code", "energy_above_hull_meV_per_atom": 0, "band_gap_eV": 5.57, "magnetic_order_without_4f_moments": "none"}, "notes_on_the_results": {"on_the_method": {"known_error": "In our tests on 19 crystals other than halides to which it gave over 6 eV, HSE06 missed the measured gap, mostly an edge of absorption, by 0.65 eV on average, and was usually too narrow."}}, "run_times": {"this_property": ["Our DFT code, HSE06 single point with band energies (14 atoms, 36 k-points, bands at 4 k-points): 50 s on 16 vCPUs (AMD EPYC)."]}}